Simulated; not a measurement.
{"material": "amorphous SiO₂/largely crystalline HfO₂ with an oxide layer of 75% Be and 25% Sr", "family": "dipole layers between amorphous silica and largely crystalline hafnia", "design": {"dopant": "Be", "codopant": "Sr", "share": 25}, "added_cations_1e14_per_cm2": {"Be": 5.44, "Sr": 1.81}, "method": "Learned potentials made this structure. NEP89 quenched the two films, and PET-MAD relaxed them, and then, with every mass set to 25 u, melted the middle of the stack at 5000 K, held it at 3200 K for 4.5 ps, cooled it to 1400 K in 9 ps and then to 100 K, and relaxed it. r²SCAN at 500 eV (PAW, Γ point, dipole correction) then relaxed it for up to 12 steps, towards 0.12 eV/Å. Atoms tagged 0 stayed where the potentials put them, and those tagged 2 moved as one body. The undoped stacks' and crystalline oxides' values were calculated beforehand in the DFT code, with the same PAW files. A threshold shift is the vacuum step of a blank, which is the same stack with a layer of HfO₂, less this stack's.", "check_against_measurements": "This method missed its check: for six elements, differences between mean shifts were 0.32 V off, where 0.25 was allowed and predicting no change gives 0.44. That supports a large change's direction, and not its size. The other quantities are unchecked. No measured shift was compared for Be. Measured with Sr alone, in other stacks: the most negative of five caps of unknown dose (Kirsch et al., Applied Physics Letters, 2008), whose shifts were 0.25 to 0.6 V in size (Sivasubramani et al., VLSI Symposium 2007).", "limits": "There is no silicon channel, gate metal or fixed charge, and the layer was put at the interface by hand. The potentials have no explicit long-range electrostatics. PET-MAD's energies favour large dipoles more than r²SCAN's do, so it probably exaggerates differences between layers. The slab's free faces can set its gap. The melt's height is fixed by an assumed volume for each oxide, which the added thickness mostly repeats.", "note": "This is one small glass. Its step scatters from glass to glass by 0.6 to 1.2 V, depending on the layer, so only the mean of many is a prediction. A state's shares are as the DFT code divides it among the atoms, and another division would give other shares.", "zero_of_the_shifts": "The blank only adds HfO₂ to HfO₂, which should shift nothing, yet its vacuum step lies 0.26 ± 0.05 V from that of the stack with no layer, for an unknown cause. So the zero of these shifts is unsure by about that much, and those from the blank were mostly more negative than the measured ones.", "threshold_shift_of_all_cells_V": {"mean": -0.321, "standard_error": 0.072, "cells": 128, "mean_from_the_stack_with_no_layer": -0.056}, "r2SCAN": {"vacuum_step_hafnia_less_silica_eV": 1.106, "slab_gap_eV": 2.0, "highest_filled_state_shares": {"O": 0.95, "Si": 0.0, "Hf": 0.05, "Sr": 0.0, "Be": 0.0}, "lowest_empty_state_shares": {"O": 0.54, "Si": 0.46, "Hf": 0.0, "Sr": 0.01, "Be": 0.0}, "threshold_shift_V": -2.476, "largest_force_left_eV_per_angstrom": 0.075, "dopants": {"Be": {"effective_coordination_number": 3.44, "oxygen_bond_angstrom": 1.593, "share_of_its_oxygens_on_Si": 0.65, "share_of_its_oxygens_on_Hf": 0.7}, "Sr": {"effective_coordination_number": 5.22, "oxygen_bond_angstrom": 2.546, "share_of_its_oxygens_on_Si": 0.64, "share_of_its_oxygens_on_Hf": 0.64}}, "Si_O_Si_bridges": 38, "oxygens_on_one_Si": 19, "O_O_bonds": 0}, "structure_from_the_learned_potentials": {"cell_angstrom": [10.5, 10.5, 28.0], "elements": "O O Si O O O O Si Si O O Si O O O Si O O Si Si Si O O Si O O O Si O O Si Si O O O O O Si Si O O O Si Si O O Si O O Si O O O O O O O O O Si O Si Si O O O O Si Si O O Si Hf O O O Hf Hf O O O Hf O Hf O Hf Hf O O Hf Hf O O O O Hf O O O O Hf Hf O Hf Hf O O O O O O O O O Hf Hf Hf Hf O O O O O Hf O O Hf O O O O Hf O O O Hf Hf O O O Hf O O O O Sr O O O O Be Be O Be Be Be Be O Sr O", "tags": "1000101110101100011011011111001100111011010100010001010111100101000010001122121211112122222221222112121221121122111212221221111111121222112212211111111111111111", "positions_angstrom": [[10.09, 3.609, 9.982], [0.514, 7.755, 8.056], [7.578, 5.099, 6.095], [5.448, 2.96, 7.449], [1.857, 3.295, 11.402], [6.96, 9.418, 5.878], [9.565, 6.132, 9.56], [9.046, 4.775, 10.423], [2.557, 0.579, 9.504], [1.35, 4.02, 5.51], [1.961, 3.018, 16.695], [0.034, 3.964, 6.495], [1.249, 1.55, 9.513], [1.485, 5.274, 15.344], [3.249, 5.728, 5.741], [6.077, 6.374, 8.348], [7.47, 6.648, 5.521], [9.022, 5.32, 11.918], [0.654, 2.58, 10.642], [3.808, 7.034, 6.505], [6.02, 4.616, 10.474], [7.542, 4.093, 10.18], [5.039, 7.69, 5.676], [6.909, 8.378, 14.021], [0.56, 9.686, 12.681], [7.945, 9.784, 10.389], [6.775, 7.306, 12.808], [4.245, 5.028, 12.895], [6.71, 7.757, 7.782], [0.316, 5.029, 7.686], [7.995, 0.172, 9.15], [1.81, 4.667, 16.848], [4.504, 6.445, 7.879], [2.979, 3.756, 7.582], [9.658, 1.013, 14.291], [2.709, 0.02, 11.045], [9.602, 5.999, 14.454], [4.164, 3.02, 8.406], [0.68, 6.249, 14.331], [10.273, 1.774, 11.765], [4.05, 3.232, 5.258], [1.64, 5.936, 9.862], [5.555, 2.891, 5.842], [10.424, 2.084, 13.335], [9.461, 0.794, 8.689], [3.743, 1.508, 8.814], [9.966, 0.881, 7.159], [3.127, 9.073, 13.241], [0.534, 10.145, 6.847], [2.902, 4.169, 5.99], [2.411, 9.718, 8.586], [6.086, 6.164, 9.928], [6.595, 4.036, 5.33], [5.706, 4.74, 12.08], [0.008, 2.388, 6.882], [8.485, 8.811, 13.882], [4.84, 5.936, 14.092], [3.475, 5.896, 11.752], [1.865, 8.021, 11.187], [0.559, 6.25, 8.697], [9.084, 4.483, 5.929], [2.009, 9.393, 12.059], [1.488, 8.949, 7.5], [4.821, 3.794, 9.725], [8.576, 0.774, 6.349], [6.12, 1.372, 5.667], [6.996, 5.216, 7.63], [7.029, 0.372, 6.604], [2.003, 6.418, 11.408], [2.605, 8.134, 6.614], [6.599, 0.377, 8.228], [6.583, 7.89, 6.157], [3.906, 0.35, 18.595], [0.712, 4.653, 18.02], [6.618, 5.581, 22.734], [1.699, 0.333, 20.928], [5.766, 0.602, 15.735], [2.81, 9.08, 21.21], [3.221, 8.157, 15.959], [9.476, 3.832, 20.73], [3.551, 3.711, 13.408], [2.592, 1.394, 15.588], [8.469, 7.302, 17.061], [9.557, 3.632, 18.604], [4.176, 2.083, 22.698], [6.954, 8.708, 17.425], [0.223, 0.33, 22.315], [4.229, 0.334, 20.734], [9.424, 2.083, 22.69], [2.813, 2.083, 21.219], [8.06, 5.581, 21.206], [9.423, 5.586, 22.686], [6.619, 9.076, 22.735], [3.11, 2.162, 19.129], [1.367, 2.081, 22.742], [5.474, 0.328, 22.319], [4.226, 3.83, 20.735], [4.296, 1.632, 16.782], [0.863, 7.147, 17.614], [6.945, 3.829, 20.927], [1.598, 8.947, 17.384], [5.473, 7.328, 22.312], [1.708, 10.092, 15.214], [5.474, 3.829, 22.32], [8.062, 2.08, 21.212], [8.713, 5.534, 19.101], [2.982, 9.15, 18.952], [1.696, 3.831, 20.929], [5.382, 7.554, 17.742], [2.093, 0.582, 17.471], [9.473, 7.33, 20.723], [6.946, 0.33, 20.925], [10.168, 9.621, 16.686], [4.114, 0.74, 14.411], [8.627, 2.512, 15.508], [0.221, 3.831, 22.318], [7.767, 5.741, 15.96], [2.81, 5.583, 21.212], [1.365, 5.584, 22.736], [9.477, 0.335, 20.727], [8.725, 4.144, 16.684], [4.224, 7.328, 20.728], [6.618, 2.077, 22.738], [10.175, 9.564, 14.709], [8.265, 2.048, 19.127], [0.434, 2.03, 18.984], [9.69, 0.425, 18.569], [5.619, 10.291, 17.731], [6.039, 5.174, 16.659], [9.572, 3.403, 13.809], [6.724, 2.232, 15.42], [0.221, 7.33, 22.31], [8.216, 9.118, 18.988], [1.692, 7.331, 20.918], [4.176, 9.079, 22.685], [8.06, 9.08, 21.204], [4.574, 6.613, 16.263], [7.454, 10.049, 16.039], [6.944, 7.33, 20.917], [1.368, 9.078, 22.735], [9.717, 7.394, 18.644], [9.425, 9.082, 22.68], [4.174, 5.584, 22.69], [3.291, 5.279, 17.218], [5.837, 9.618, 13.942], [8.936, 7.881, 11.613], [0.312, 9.237, 19.016], [1.11, 6.02, 12.728], [9.537, 1.697, 16.958], [0.972, 7.827, 14.617], [2.4, 8.69, 14.724], [8.896, 4.922, 13.443], [7.434, 5.006, 14.106], [2.358, 3.06, 12.808], [4.355, 9.943, 13.642], [1.785, 2.078, 18.206], [6.387, 5.867, 13.331], [1.494, 2.176, 13.811], [4.988, 3.707, 18.269], [6.535, 7.567, 15.411]]}, "structure_after_r2SCAN": {"cell_angstrom": [10.5, 10.5, 28.0], "elements": "O O Si O O O O Si Si O O Si O O O Si O O Si Si Si O O Si O O O Si O O Si Si O O O O O Si Si O O O Si Si O O Si O O Si O O O O O O O O O Si O Si Si O O O O Si Si O O Si Hf O O O Hf Hf O O O Hf O Hf O Hf Hf O O Hf Hf O O O O Hf O O O O Hf Hf O Hf Hf O O O O O O O O O Hf Hf Hf Hf O O O O O Hf O O Hf O O O O Hf O O O Hf Hf O O O Hf O O O O Sr O O O O Be Be O Be Be Be Be O Sr O", "tags": "1000101110101100011011011111001100111011010100010001010111100101000010001122121211112122222221222112121221121122111212221221111111121222112212211111111111111111", "positions_angstrom": [[10.126, 3.619, 9.843], [0.514, 7.755, 8.056], [7.578, 5.099, 6.095], [5.448, 2.96, 7.449], [1.942, 3.313, 11.214], [6.96, 9.418, 5.878], [9.577, 6.14, 9.512], [9.085, 4.758, 10.356], [2.559, 0.592, 9.467], [1.35, 4.02, 5.51], [2.283, 3.156, 16.431], [0.034, 3.964, 6.495], [1.252, 1.551, 9.374], [1.796, 5.395, 15.095], [3.249, 5.728, 5.741], [6.077, 6.374, 8.348], [7.47, 6.648, 5.521], [9.129, 5.291, 11.839], [0.706, 2.606, 10.501], [3.808, 7.034, 6.505], [6.074, 4.592, 10.435], [7.589, 4.078, 10.098], [5.039, 7.69, 5.676], [7.086, 8.406, 13.812], [0.651, 9.632, 12.525], [7.984, 9.729, 10.361], [6.947, 7.288, 12.641], [4.374, 5.051, 12.831], [6.71, 7.757, 7.782], [0.316, 5.029, 7.686], [8.0, 0.162, 9.161], [2.144, 4.793, 16.594], [4.504, 6.445, 7.879], [2.979, 3.756, 7.582], [9.766, 1.023, 14.092], [2.759, 0.111, 11.001], [9.812, 6.037, 14.339], [4.164, 3.02, 8.406], [0.872, 6.355, 14.189], [10.34, 1.796, 11.616], [4.05, 3.232, 5.258], [1.7, 5.954, 9.793], [5.555, 2.891, 5.842], [10.55, 2.094, 13.182], [9.461, 0.794, 8.689], [3.743, 1.508, 8.814], [9.966, 0.881, 7.159], [3.264, 9.108, 13.112], [0.534, 10.145, 6.847], [2.902, 4.169, 5.99], [2.411, 9.718, 8.586], [6.103, 6.146, 9.914], [6.595, 4.036, 5.33], [5.818, 4.685, 12.032], [0.008, 2.388, 6.882], [8.668, 8.805, 13.704], [5.011, 5.962, 13.994], [3.611, 5.913, 11.665], [2.105, 8.078, 11.009], [0.559, 6.25, 8.697], [9.084, 4.483, 5.929], [2.126, 9.411, 11.961], [1.488, 8.949, 7.5], [4.848, 3.787, 9.704], [8.576, 0.774, 6.349], [6.12, 1.372, 5.667], [6.996, 5.216, 7.63], [7.029, 0.372, 6.604], [2.166, 6.485, 11.289], [2.605, 8.134, 6.614], [6.599, 0.377, 8.228], [6.583, 7.89, 6.157], [4.246, 0.56, 18.376], [1.016, 4.83, 17.718], [7.009, 5.83, 22.513], [2.09, 0.582, 20.707], [6.002, 0.702, 15.475], [3.201, 9.328, 20.989], [3.478, 8.312, 15.766], [9.867, 4.08, 20.509], [3.632, 3.736, 13.278], [2.812, 1.486, 15.374], [8.742, 7.482, 16.837], [9.911, 3.876, 18.433], [4.567, 2.332, 22.478], [7.273, 8.909, 17.233], [0.615, 0.578, 22.094], [4.62, 0.582, 20.513], [9.816, 2.331, 22.469], [3.204, 2.331, 20.998], [8.451, 5.829, 20.986], [9.814, 5.834, 22.465], [7.011, 9.324, 22.514], [3.455, 2.381, 18.88], [1.758, 2.33, 22.521], [5.866, 0.576, 22.098], [4.618, 4.078, 20.514], [4.54, 1.726, 16.519], [1.193, 7.326, 17.464], [7.337, 4.077, 20.706], [1.942, 9.111, 17.253], [5.864, 7.576, 22.092], [1.848, 10.195, 15.052], [5.865, 4.077, 22.099], [8.453, 2.328, 20.991], [9.07, 5.789, 18.863], [3.374, 9.349, 18.736], [2.088, 4.079, 20.708], [5.678, 7.797, 17.572], [2.372, 0.749, 17.285], [9.865, 7.578, 20.502], [7.337, 0.578, 20.704], [10.404, 9.641, 16.621], [4.306, 0.788, 14.18], [8.839, 2.576, 15.384], [0.612, 4.079, 22.097], [8.051, 5.855, 15.863], [3.201, 5.831, 20.992], [1.757, 5.832, 22.515], [9.869, 0.583, 20.507], [8.958, 4.21, 16.543], [4.615, 7.577, 20.508], [7.01, 2.326, 22.518], [10.272, 9.63, 14.666], [8.637, 2.281, 18.882], [0.777, 2.269, 18.735], [10.071, 0.622, 18.387], [5.971, 10.515, 17.503], [6.317, 5.366, 16.576], [9.765, 3.441, 13.685], [6.926, 2.349, 15.241], [0.612, 7.579, 22.089], [8.558, 9.357, 18.761], [2.084, 7.58, 20.697], [4.567, 9.327, 22.464], [8.451, 9.328, 20.984], [4.865, 6.804, 16.137], [7.743, 10.17, 15.742], [7.335, 7.578, 20.696], [1.759, 9.326, 22.514], [10.031, 7.666, 18.422], [9.816, 9.33, 22.459], [4.566, 5.832, 22.469], [3.598, 5.414, 17.006], [6.019, 9.642, 13.702], [9.215, 7.882, 11.566], [0.704, 9.454, 18.885], [1.202, 6.16, 12.559], [9.903, 1.708, 16.665], [1.132, 7.921, 14.51], [2.545, 8.8, 14.592], [9.065, 4.943, 13.368], [7.621, 5.06, 14.031], [2.466, 3.08, 12.622], [4.525, 9.957, 13.475], [2.124, 2.268, 17.973], [6.56, 5.889, 13.268], [1.629, 2.169, 13.598], [5.351, 3.842, 18.099], [6.742, 7.642, 15.223]]}, "run_times": ["melt and quench of 2 cells with the learned potential PET-MAD, 64 runs (160 atoms): 2,404 to 5,234 s each on 4 vCPUs (AMD EPYC, Intel Xeon).", "r²SCAN relaxation, 128 runs (160 atoms): 104 to 851 s each on 16 vCPUs (AMD EPYC, Intel Xeon).", "HSE06 single point, 4 runs (160 atoms): 372 to 573 s each on 16 vCPUs (AMD EPYC, Intel Xeon)."]}